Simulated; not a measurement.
{"conductor": "Al (fcc)", "space_group": "Fm-3m (225)", "shape": "a free-standing (111) film", "atoms_in_the_bare_cut's_repeat": "Al22", "nominal_thickness_nm_at_r²SCAN's_lattice": 5.07, "series": ["The (111) films of Al (fcc)"], "about": "The ballistic conductance counts the channels that are open along the current, with the atoms at rest. It's the most that this perfect periodic structure could pass, with ideal contacts, and isn't a resistivity: a real line conducts far less once it's longer than a mean free path, and roughness can scatter its surface's states most.", "method": "Plane-wave PAW DFT in VASP, in r²SCAN, PBEsol and RPBE, at 450 eV, with the datasets Al, about 15 Å of vacuum and no dipole correction. The structure is r²SCAN's, and in PBEsol and RPBE it's scaled evenly to that method's own bulk volume, without being relaxed again. The self-consistent run, which gives the work function, has a Gaussian smearing of 0.06 eV, and k-points that span 96 Å or more. In its fixed potential we took the bands and their slopes at 1230 k-points in r²SCAN, on a mesh that is 3 times as fine near the Fermi level. Our own script then continued each level linearly across its cell of that mesh, found the chemical potential at 300 K, and averaged the number of open channels over the electrons' energies. The bulk's values are calculated likewise, along the same direction. The nominal thickness is that of a layer that holds the conductor's atoms at the bulk's mean volume for an atom. The excess energy is at 0 K, over as much of the bulk crystal as its atoms make. 1 fΩ m² is 10⁻¹⁵ Ω m², and one quantum is 77.5 µS.", "structure_found_by": "It's a flat cut through the crystal. It keeps r²SCAN's bulk lattice along its plane, in the shortest repeat. PBEsol relaxed all its atoms, both as cut and from a shaken start with no symmetry. The shaken one ended no lower, to within 7 meV, so r²SCAN then relaxed the other. Longer repeats and other packings weren't searched, so it needn't be the lowest form, and a real film might reconstruct or break up. r²SCAN's relaxation has 0.1 eV of smearing, and k-points that span 40 Å or more. With those it also tried a start with parallel moments and one with mixed signs. No moment of 0.1 μB stayed that lowers the cell by 3 meV, so the final runs start with no spin.", "tests": "Our sums gave free electrons' exact conductance within 1% in one, two and three dimensions, but they can miscount at a node or a small gap, usually upwards, unless the mesh there is very fine. Several metals' bulk conductances are within about 1% of those that a second code, our DFT code, gave by another method, and CoSi's and CuAl2's within 3%. A finer mesh moved most tested bulks' by at most about 1%. In seven films, of Cu, Ru, Mo, NiAl, MoP, CoSi and NbAs, a cutoff of 600 eV, 5 Å more vacuum, denser k-points or a finer mesh for the bands moved r²SCAN's conductance by at most 1.1%, its excess energy by 0.4% and its work function by 0.03 eV (0.7%). ", "lab_check": "The conductance hasn't been checked against measurements. The work functions missed our check, on 24 clean faces of ten elements, in films of 1.5 nm or more, against Derry, Kern and Worth's recommended values (as arXiv:1902.07811 quotes them). On average r²SCAN's were 0.28 eV (5.9%) off, PBEsol's 0.20 eV (4.2%) and RPBE's 0.41 eV (8.7%), mostly too low, where our mark was 5%. Their changes between faces were 38 to 43% off, against a mark of 35%, though about 89% had the right sign.", "results": {"r²SCAN": {"ballistic_conductance_along": {"[10-1]": {"in_quanta_of_2e2_over_h_per_nm_of_width": 74.3, "per_area_of_the_cross_section_per_fOhm_m2": 1.14, "the_bulk's_per_fOhm_m2": 1.37, "over_the_bulk's": 0.827, "quanta_with_the_chemical_potential_shifted_by_eV": {"-0.2": 72.9, "-0.1": 73.0, "+0.1": 75.9, "+0.2": 78.6}, "conductivity_over_the_bulk's_if_all_states_had_one_lifetime": 0.692}, "[1-21]": {"in_quanta_of_2e2_over_h_per_nm_of_width": 77.2, "per_area_of_the_cross_section_per_fOhm_m2": 1.18, "the_bulk's_per_fOhm_m2": 1.42, "over_the_bulk's": 0.83, "quanta_with_the_chemical_potential_shifted_by_eV": {"-0.2": 75.5, "-0.1": 75.6, "+0.1": 79.1, "+0.2": 82.0}, "conductivity_over_the_bulk's_if_all_states_had_one_lifetime": 0.692}}, "density_of_states_at_the_chemical_potential_per_eV_and_atom_of_the_conductor": 0.357, "the_bulk's_density_of_states": 0.375, "work_function_eV": 4.1, "excess_energy_eV_per_atom": 0.036, "excess_energy_per_nominal_surface_J_m2": 0.92}, "PBEsol": {"lengths_scaled_by": 1.0072, "ballistic_conductance_along": {"[10-1]": {"in_quanta_of_2e2_over_h_per_nm_of_width": 79.4, "per_area_of_the_cross_section_per_fOhm_m2": 1.21, "the_bulk's_per_fOhm_m2": 1.46, "over_the_bulk's": 0.828, "quanta_with_the_chemical_potential_shifted_by_eV": {"-0.2": 79.7, "-0.1": 79.9, "+0.1": 80.8, "+0.2": 81.4}, "conductivity_over_the_bulk's_if_all_states_had_one_lifetime": 0.697}, "[1-21]": {"in_quanta_of_2e2_over_h_per_nm_of_width": 82.0, "per_area_of_the_cross_section_per_fOhm_m2": 1.25, "the_bulk's_per_fOhm_m2": 1.5, "over_the_bulk's": 0.831, "quanta_with_the_chemical_potential_shifted_by_eV": {"-0.2": 81.9, "-0.1": 82.4, "+0.1": 83.4, "+0.2": 83.9}, "conductivity_over_the_bulk's_if_all_states_had_one_lifetime": 0.697}}, "density_of_states_at_the_chemical_potential_per_eV_and_atom_of_the_conductor": 0.394, "the_bulk's_density_of_states": 0.405, "work_function_eV": 4.11, "excess_energy_eV_per_atom": 0.038, "excess_energy_per_nominal_surface_J_m2": 0.96}, "RPBE": {"lengths_scaled_by": 1.0187, "ballistic_conductance_along": {"[10-1]": {"in_quanta_of_2e2_over_h_per_nm_of_width": 79.2, "per_area_of_the_cross_section_per_fOhm_m2": 1.19, "the_bulk's_per_fOhm_m2": 1.44, "over_the_bulk's": 0.825, "quanta_with_the_chemical_potential_shifted_by_eV": {"-0.2": 79.8, "-0.1": 79.8, "+0.1": 80.0, "+0.2": 80.6}, "conductivity_over_the_bulk's_if_all_states_had_one_lifetime": 0.695}, "[1-21]": {"in_quanta_of_2e2_over_h_per_nm_of_width": 81.7, "per_area_of_the_cross_section_per_fOhm_m2": 1.23, "the_bulk's_per_fOhm_m2": 1.48, "over_the_bulk's": 0.827, "quanta_with_the_chemical_potential_shifted_by_eV": {"-0.2": 82.0, "-0.1": 82.2, "+0.1": 82.3, "+0.2": 83.1}, "conductivity_over_the_bulk's_if_all_states_had_one_lifetime": 0.695}}, "density_of_states_at_the_chemical_potential_per_eV_and_atom_of_the_conductor": 0.402, "the_bulk's_density_of_states": 0.411, "work_function_eV": 3.99, "excess_energy_eV_per_atom": 0.03, "excess_energy_per_nominal_surface_J_m2": 0.74}}, "agreement_on_the_conductance_per_area": {"[10-1]": {"range_across_methods_as_percent_of_their_mean": 6, "it_is": "below the bulk's in every method"}, "[1-21]": {"range_across_methods_as_percent_of_their_mean": 5, "it_is": "below the bulk's in every method"}}, "inside_the_film": {"about": "In r²SCAN. The shares of the conductance along [10-1] weigh each state by its projections on the atoms' spheres, which favour d orbitals.", "layers": 22, "spacings_of_the_top_layers_in_the_bulk_and_here_A": [[2.303, 2.326], [2.303, 2.309], [2.303, 2.322]], "percent_of_the_conductance_by_layer_from_the_top": [["Al", 5.5], ["Al", 4.8], ["Al", 4.7], ["Al", 4.4], ["Al", 4.4], ["Al", 4.3], ["Al", 4.3], ["Al", 4.3], ["Al", 4.4], ["Al", 4.4], ["Al", 4.5], ["Al", 4.5], ["Al", 4.4], ["Al", 4.4], ["Al", 4.3], ["Al", 4.3], ["Al", 4.3], ["Al", 4.4], ["Al", 4.4], ["Al", 4.7], ["Al", 4.8], ["Al", 5.5]], "surface_states": {"about": "States with over three quarters of their weight within 5 Å of the outermost atoms. We haven't tested which of them are topological.", "percent_of_the_conductance": 0, "percent_of_the_atoms_that_lie_there": 27}}, "structure_in_r²SCAN": {"repeat_A": [[2.8202, 0.0, 0.0], [1.4101, 2.4424, 0.0]], "currents'_directions": {"[10-1]": [1.0, 0.0, 0.0], "[1-21]": [0.0, -1.0, 0.0]}, "atoms_A": [["Al", 0.0, 0.0, 7.446], ["Al", 2.82, 1.628, 9.771], ["Al", 1.41, 0.814, 12.08], ["Al", 0.0, 0.0, 14.402], ["Al", 2.82, 1.628, 16.718], ["Al", 1.41, 0.814, 19.027], ["Al", 0.0, 0.0, 21.33], ["Al", 2.82, 1.628, 23.639], ["Al", 1.41, 0.814, 25.947], ["Al", 0.0, 0.0, 28.245], ["Al", 2.82, 1.628, 30.548], ["Al", 1.41, 0.814, 32.852], ["Al", 0.0, 0.0, 35.155], ["Al", 2.82, 1.628, 37.453], ["Al", 1.41, 0.814, 39.761], ["Al", 0.0, 0.0, 42.07], ["Al", 2.82, 1.628, 44.373], ["Al", 1.41, 0.814, 46.682], ["Al", 0.0, 0.0, 48.998], ["Al", 2.82, 1.628, 51.32], ["Al", 1.41, 0.814, 53.629], ["Al", 0.0, 0.0, 55.954]]}, "run_times": ["r²SCAN relaxation of a bulk crystal, in VASP, 2 runs (1 atoms): 12 to 28 s each on 16 vCPUs (AMD EPYC).", "r²SCAN bands of a bulk crystal, in VASP (1 atoms): 173 s on 16 vCPUs (AMD EPYC).", "PBEsol relaxation of a bulk crystal, in VASP, 2 runs (1 atoms): 6 to 7 s each on 16 vCPUs (AMD EPYC).", "PBEsol bands of a bulk crystal, in VASP (1 atoms): 65 s on 16 vCPUs (AMD EPYC).", "RPBE relaxation of a bulk crystal, in VASP, 2 runs (1 atoms): 6 to 8 s each on 16 vCPUs (AMD EPYC).", "RPBE bands of a bulk crystal, in VASP (1 atoms): 56 s on 16 vCPUs (AMD EPYC).", "PBEsol relaxation of a film, in VASP, 2 runs (22 atoms): 248 to 1,670 s each on 16 vCPUs (Intel Xeon).", "r²SCAN relaxation of a film, in VASP (22 atoms): 503 s on 16 vCPUs (AMD EPYC).", "r²SCAN single point of a film, in VASP, 2 runs (22 atoms): 1,814 to 2,854 s each on 16 vCPUs (Intel Xeon).", "r²SCAN bands of a film, in VASP (22 atoms): 9,054 s on 16 vCPUs (AMD EPYC).", "r²SCAN single point of a bulk crystal, in VASP (1 atoms): 369 s on 16 vCPUs (Intel Xeon).", "PBEsol bands of a film, in VASP (22 atoms): 4,370 s on 16 vCPUs (AMD EPYC).", "PBEsol single point of a bulk crystal, in VASP (1 atoms): 59 s on 16 vCPUs (AMD EPYC).", "RPBE bands of a film, in VASP (22 atoms): 4,351 s on 16 vCPUs (AMD EPYC).", "RPBE single point of a bulk crystal, in VASP (1 atoms): 100 s on 16 vCPUs (Intel Xeon)."]}